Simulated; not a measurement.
{"formula": "KSe3", "space_group": "C2", "property": "second-order optical susceptibility", "method": {"name": "r²SCAN perturbation theory to third order, for the electrons at low frequency with the ions held, on the structure from r²SCAN+rVV10", "program": "The DFT code, with our own scripts for the figures over directions", "known_error": "The error of these figures isn't known, since our tests against measurement counted no such run."}, "notes": ["The response has local fields but no excitons, and keeps r²SCAN's own gap, which is about 0.9 eV on its k-mesh, though a mesh can miss the band edges."], "caution": "The crystal's structure or ground state is in some doubt; see the notes after the results.", "structure": {"cell": {"a": 11.207, "b": 5.376, "c": 8.107, "beta": 95.52}, "sites": [["K", "4c", 0.0728, 0, 0.2547], ["Se", "4c", 0.1349, 0.5089, 0.7045], ["Se", "4c", 0.1113, 0.4958, -0.0078], ["Se", "4c", 0.1966, 0.91, 0.6355]], "relaxed_in": "r²SCAN+rVV10", "starting_structure": "a calculated one from the Materials Project"}, "values": {"powder_d_pm_per_V": null, "largest_d_with_pump_and_harmonic_polarised_alike_pm_per_V": null}, "ground_state": {"method": "r²SCAN+rVV10", "program": "dft", "energy_above_hull_meV_per_atom": 67, "magnetic_order": "none"}, "notes_on_the_results": {"notes": ["This run failed a check, so its figures are only in these notes, as calculated, and aren't given as values. In r²SCAN+rVV10 the least direct gap is only 0.70 eV, just under our limit of 0.7 eV, below which a response of third order depends strongly on the gap, and may not be converged.", "d = χ⁽²⁾/2 in pm/V, with x along a, y along b and z normal to both: d₂₂ = −112, d₁₄ = −62.5, d₂₃ = −23.3, d₁₆ = −21.8, and symmetry gives the rest.", "Kurtz and Perry's root mean square over orientations, as for a powder, is 78.5 pm/V. With the pump and its harmonic polarised alike, d reaches 131 pm/V, at θ = 63° from z and φ = 60° from x.", "The electrons' refractive index at low frequency is 2.233 for light polarised at θ = 52° from z and φ = 0° from x; 2.644 along b; 3.246 at θ = 38° from z and φ = 180° from x (x lies along a, and z is normal to a and b). Miller's ratio, the powder's d over the cube of the mean susceptibility of 6.50, is 0.285 pm/V. The run bounds its own numerical error at 0.59 pm/V in an entry of d.", "The remaining notes are on the crystal's structure and ground state.", "The crystal's relaxation moved far from the starting structure.", "Another structure of this formula, one built by analogy with a form of KS₃, in space group P2_1/c, lies 55 meV per atom below the crystal.", "At its size, the gap in r²SCAN+rVV10 is typically 20 to 40% too narrow, by our tests, and can be under half the real one."]}, "run_times": {"this_property": ["r²SCAN DFPT Raman tensors and χ⁽²⁾ with their ground state (8 atoms, 75 k-points, 486-point k-mesh for the density and further k-points of its own for the field's response): 4.7 min on 16 vCPUs (AMD EPYC)."]}}